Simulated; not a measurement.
{"formula": "NiRhAs", "space_group": "P4/nmm", "property": "Seebeck coefficient against doping and temperature", "of": {"carriers": "electrons"}, "method": {"name": "Boltzmann equation at a constant relaxation time, on HSE06's bands with spin–orbit coupling, as our own script fitted them to its levels and r²SCAN's", "program": "The DFT code and BoltzTraP2 26.3.1", "known_error": "In our tests on five undoped semimetals at 300 K, it had the wrong sign in two, and missed the measured coefficients by 8 to 79 μV/K, while it gave another, Fe₂VAl, a false gap of about 1 eV. In later tests with the DFT code on ScAs and WSi₂, whose bands overlap by over 1 eV, it had the right signs, and missed their small coefficients by up to 7 μV/K. Our only test on a doped crystal whose bands overlap by over 0.1 eV in r²SCAN was Cu₃SbSe₄, which is really a semiconductor, and there it missed measured coefficients by up to 370 μV/K."}, "notes": ["Each mass is that of one parabolic band with as many electrons and the same conductivity or Seebeck coefficient. Those are of the electrons alone, and count the undoped crystal's own among them.", "The values without an axis are for grains of all orientations side by side.", "While one sign of carrier conducts, the coefficient depends on how the relaxation time changes with energy, and not on its length. The second set of values has scattering in proportion to the density of states, which in doped crystals missed measurements by more, nearly always falling short, and sometimes had the wrong sign. Among undoped semimetals it had the measured sign in CoSi, NbP, NbAs, TaAs and ScAs, but on r²SCAN's bands not in Fe₂VAl.", "Doping only moves the Fermi level in the static crystal's bands, which is crude at 10²¹ per cm³. Phonon drag and polarons are left out, and whether the crystal can be so doped or so heated isn't calculated."], "caution": "Some of these results are doubtful; see the notes after them.", "structure": {"origin_choice": 2, "cell": {"a": 3.586, "c": 6.105}, "sites": [["Ni", "2a", 0.75, 0.25, 0], ["Rh", "2c", 0.25, 0.25, 0.3618], ["As", "2c", 0.25, 0.25, 0.7493]], "relaxed_in": "r²SCAN", "starting_structure": "a measured one from the Crystallography Open Database"}, "values": {"net_doping_per_cm3": [1e+18, 1e+19, 1e+20, 1e+21], "seebeck_coefficient_microvolt_per_K": {"300 K": [-5, -5, -5, -4], "600 K": [-11, -11, -10, -9], "900 K": [-15, -15, -15, -14]}, "seebeck_coefficient_with_scattering_by_density_of_states_microvolt_per_K": {"300 K": [-4, -3, -3, 1], "600 K": [-6, -6, -6, 0], "900 K": [-9, -9, -8, 0]}, "seebeck_coefficient_by_axis_microvolt_per_K": {"a": {"300 K": [-6, -6, -6, -4], "600 K": [-12, -12, -12, -9], "900 K": [-17, -17, -17, -14]}, "c": {"300 K": [-4, -4, -4, -5], "600 K": [-7, -7, -7, -9], "900 K": [-11, -11, -11, -15]}}, "conductivity_over_relaxation_time_1e18_per_ohm_m_s": {"300 K": [260, 260, 260, 280], "600 K": [260, 260, 260, 280], "900 K": [260, 260, 260, 280]}, "conductivity_over_relaxation_time_by_axis_1e18_per_ohm_m_s": {"a": {"300 K": [280, 280, 280, 300], "600 K": [280, 280, 280, 300], "900 K": [270, 270, 280, 300]}, "c": {"300 K": [220, 220, 220, 230], "600 K": [220, 220, 220, 230], "900 K": [220, 220, 220, 240]}}, "undoped_seebeck_coefficient_microvolt_per_K": {"300 K": -5, "600 K": -11, "900 K": -15}, "undoped_seebeck_coefficient_with_scattering_by_density_of_states_microvolt_per_K": {"300 K": -4, "600 K": -6, "900 K": -9}, "undoped_seebeck_coefficient_by_axis_microvolt_per_K": {"a": {"300 K": -6, "600 K": -12, "900 K": -17}, "c": {"300 K": -4, "600 K": -7, "900 K": -11}}, "undoped_conductivity_over_relaxation_time_1e18_per_ohm_m_s": {"300 K": 260, "600 K": 260, "900 K": 260}, "undoped_conductivity_over_relaxation_time_by_axis_1e18_per_ohm_m_s": {"a": {"300 K": 280, "600 K": 280, "900 K": 270}, "c": {"300 K": 220, "600 K": 220, "900 K": 220}}, "undoped_carriers_of_each_sign_per_cm3": {"300 K": 1.5e+21, "600 K": 1.5e+21, "900 K": 1.5e+21}, "fermi_level_above_the_conduction_band_bottom_eV": {"300 K": [1.01, 1.01, 1.02, 1.14], "600 K": [1.01, 1.01, 1.02, 1.14], "900 K": [1.01, 1.01, 1.02, 1.13]}, "conductivity_mass_in_electron_masses": {"300 K": [0.28, 0.28, 0.28, 0.32], "600 K": [0.29, 0.29, 0.29, 0.33], "900 K": [0.3, 0.3, 0.3, 0.34]}, "seebeck_mass_in_electron_masses": {"300 K": [0.67, 0.67, 0.66, 0.62], "600 K": [0.68, 0.68, 0.68, 0.65], "900 K": [0.69, 0.69, 0.69, 0.69]}, "highest_power_factor_over_relaxation_time_1e10_W_per_m_K2_s": {"300 K": 0.71, "600 K": 2.9, "900 K": 5.9}, "doping_at_that_power_factor_per_cm3": {"300 K": 1e+17, "600 K": 1e+17, "900 K": 1e+17}, "seebeck_coefficient_at_that_power_factor_microvolt_per_K": {"300 K": -5, "600 K": -11, "900 K": -15}, "overlap_of_these_bands_eV": 2.24}, "ground_state": {"method": "r²SCAN", "program": "dft", "energy_above_hull_meV_per_atom": 0, "magnetic_order": "none"}, "notes_on_the_results": {"notes": ["The bands are r²SCAN's, corrected by a fit to HSE06's own levels at 66 k-points. Near the edges the fit misses a point that is left out of it by about 24 meV, on average.", "The bands have an overlap of 2.24 eV, against an overlap of 1.44 eV in r²SCAN with spin–orbit coupling. A narrow gap or an overlap can change much with the method, and these results with it. HSE06 was made self-consistent on a thin k-mesh, which can widen a narrow gap by about 0.05 eV.", "Within 0.3 eV of their bottom, the conduction bands have minima at Γ (one valley).", "BoltzTraP2 interpolated the bands from 824 k-points that symmetry leaves distinct, and misses further points in and around the overlap by about 11 meV.", "If the real crystal has a gap, even HSE06 may leave it too narrow or closed, since the structure was relaxed without one, which can move the bonds that set it.", "The undoped crystal's own electrons and holes change the coefficient by 10 μV/K or more up to 10²¹ per cm³ at 300 K, up to 10²¹ at 600 K and up to 10²¹ at 900 K, and the second set's often at heavier doping and lower temperature too. Those values hang on the overlap, and on giving electrons and holes the same relaxation time.", "The undoped values hang on the overlap, and the coefficient above all on the assumption that electrons and holes have the same relaxation time.", "The highest power factor is sought among the dopings of 10¹⁷ to 10²¹ per cm³ that give the coefficient the carriers' own sign, and leave the Fermi level within 0.5 eV of the overlap. At 300, 600 and 900 K it is still rising at one of those limits. At 300, 600 and 900 K its coefficient is under 100 μV/K in size, so the carriers' own conduction of heat would leave a poor thermoelectric."]}, "run_times": {"this_property": ["r²SCAN+SOC single point with band energies, 11 runs (6 atoms, 640 k-points): from 11 s (bands at 12 k-points) to 38 s (bands at 137 k-points) on 16 vCPUs (AMD EPYC), summing to 3.3 min.", "Gaussian-process model of a hybrid's correction to the bands, 5 runs: 1 to 2 s each on 4 vCPUs (Intel Xeon), summing to 9 s.", "HSE06+SOC single point with band energies, 4 runs (6 atoms, 75 k-points, light settings): from 3.6 min (bands at 12 k-points) to 6.8 min (bands at 18 k-points) on 16 vCPUs (AMD EPYC), summing to 19 min.", "BoltzTraP2, band interpolation and Boltzmann transport (6 atoms, 13 bands, 824 irreducible k-points): 48 s on 4 vCPUs (Intel Xeon).", "BoltzTraP2, band interpolation and search for valleys (6 atoms, 13 bands, 824 irreducible k-points): 37 s on 4 vCPUs (Intel Xeon).", "Together these used 6.1 vCPU-hours."]}}